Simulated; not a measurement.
{"formula": "Pt7Al2Sn", "space_group": "I4/mmm", "property": "relaxed structure and formation energy", "method": {"name": "r²SCAN", "program": "our DFT code", "known_error": "On alloys and other crystals with few anions or none in our tests, it missed measured formation enthalpies by 0.05 eV per atom and volumes by 1.5% on average. Its competing phases and elements may have used any of our builds. Put on one zero, their energies agreed within 0.13 meV per atom in nine of ten, but about one magnetic run in fifty ended in another state."}, "notes": ["A learned potential took the relaxation's first steps, and DFT finished it. No distortion of lower symmetry was looked for, except any that an order of spins or orbitals brings, so the crystal may be unstable against one.", "The values with spin–orbit coupling rest on a further run, with no atom moved. All the others leave it out. In our tests on six compounds, our DFT code and VASP differed by 0.01 eV per atom on average in the coupling's effect on the formation energy.", "The hull is built from a list of measured and predicted phases of these elements, in the same method. Most of those were relaxed by a learned potential and then loosely by DFT, which in a few left the potential's cell as it was.", "In our tests the cohesive energies of 22 transition metals missed by 0.4 eV per atom on average, and a compound carries its elements' errors in proportion.", "The states at the Fermi level are averaged over about 0.1 eV.", "A label such as Pt1 counts that element's sites, in the structure's order.", "The formation energy is relative to fcc Pt, fcc Al and grey Sn.", "Our list of phases has no other structure of this formula, so none was compared.", "r²SCAN puts grey tin, the reference for Sn, about 0.1 eV per atom too far below white tin, the metal (against the real difference in Mehl et al., arXiv:2010.07168). So a metal's formation energy can be about 0.1 eV too high for each Sn atom, as our fit to measured intermetallics also finds, with a wide scatter. That changes its energy above the hull only where elemental Sn is a competing phase."], "structure": {"cell": {"a": 4.056, "c": 19.681}, "sites": [["Pt", "2a", 0, 0, 0], ["Pt", "4d", 0, 0.5, 0.25], ["Pt", "8g", 0, 0.5, 0.1016], ["Al", "4e", 0, 0, 0.1763], ["Sn", "2b", 0, 0, 0.5]], "relaxed_in": "r²SCAN", "before_relaxation": {"source": "a calculated one from the Alexandria database", "space_group": "I4/mmm", "cell": {"a": 4.086, "c": 19.869}, "sites": [["Pt", "2a", 0, 0, 0], ["Pt", "4d", 0, 0.5, 0.25], ["Pt", "8g", 0, 0.5, 0.1017], ["Al", "4e", 0, 0, 0.1763], ["Sn", "2b", 0, 0, 0.5]]}}, "values": {"formation_energy_eV_per_atom": -0.634, "energy_above_hull_meV_per_atom": 77, "cohesive_energy_eV_per_atom": 5.65, "band_gap_eV": 0.0, "states_at_fermi_level_per_eV_per_atom": 0.35, "unenhanced_sommerfeld_coefficient_mJ_per_K2_per_mol_of_atoms": 0.83, "density_g_per_cm3": 15.78, "volume_Å3_per_atom": 16.19, "magnetic_order": "none", "formation_energy_with_spin_orbit_eV_per_atom": -0.588, "band_gap_with_spin_orbit_eV": 0.0, "states_at_fermi_level_with_spin_orbit_per_eV_per_atom": 0.35, "dimensions_of_bonding": 3, "is_polar": false, "nearest_neighbours_Å": {"Pt–Al": 2.49, "Pt–Pt": 2.85, "Pt–Sn": 2.85}, "neighbours": {"Pt1": "8 Pt at 2.85 Å and 4 Sn at 2.87 Å [cuboctahedron]", "Pt2": "4 Al at 2.49 Å and 6 Pt (4 at 2.87 and 2 at 2.92 Å)", "Pt3": "2 Al at 2.50 Å (108° apart), 7 Pt (2 at 2.85, 4 at 2.87 and 1 at 2.92 Å) and 2 Sn at 2.85 Å", "Al": "8 Pt (4 at 2.49 and 4 at 2.50 Å) [cube]", "Sn": "12 Pt (8 at 2.85 and 4 at 2.87 Å) [cuboctahedron]"}, "lowest_mixture_of_other_formulas": [{"formula": "Pt3Al", "space_group": "P4/mbm", "share_of_atoms": 0.8, "formation_energy_eV_per_atom": -0.736, "structure_is_from": "the Materials Project"}, {"formula": "PtSn", "space_group": "P6_3/mmc", "share_of_atoms": 0.2, "formation_energy_eV_per_atom": -0.607, "structure_is_from": "the Materials Project"}], "energy_above_that_mixture_meV_per_atom": 77}, "notes_on_the_results": {"notes": ["No lower state came from starting with parallel spins."]}, "run_times": {"relaxation_and_ground_state": ["The learned potential PET-MAD, first guess at the structure, which DFT may not use (10 atoms): 18 s on 4 vCPUs (AMD EPYC).", "Our DFT code, r²SCAN single point, 5 runs (10 atoms): from 7 s (243 k-points, light settings) to 24 s (243 k-points, spin-polarised, light settings) on 4 vCPUs (Intel Xeon), summing to 65 s.", "Our DFT code, r²SCAN relaxation (10 atoms, 243 k-points, 7 steps): 19 s on 4 vCPUs (Intel Xeon).", "Our DFT code, r²SCAN relaxation (10 atoms, 576 k-points, 4 steps): 14 s on 16 vCPUs (Intel Xeon).", "Our DFT code, r²SCAN single point with band energies (10 atoms, 288 k-points, bands at 157 k-points): 13 s on 16 vCPUs (Intel Xeon).", "Our DFT code, r²SCAN single point with density of states (10 atoms, 147 k-points, 1,176-point k-mesh for the density of states): 32 s on 4 vCPUs (Intel Xeon).", "Our DFT code, r²SCAN+SOC single point with density of states (10 atoms, 147 k-points, 1,176-point k-mesh for the density of states): 32 s on 16 vCPUs (Intel Xeon).", "Together these used 25 vCPU-minutes."]}}